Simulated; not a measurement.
{"formula": "La2Pd5Pt", "space_group": "Pbam", "property": "plasma frequency and Fermi velocity", "method": {"name": "r²SCAN", "program": "The DFT code and BoltzTraP2 26.3.1", "known_error": "In our tests on 28 metals, its plasma frequencies missed the measured ones by 13% in the median and were mostly too high, most of all in the magnets Fe and FeSn, at 1.7 and 2.6 times the measured."}, "notes": ["BoltzTraP2 interpolated the bands from 336 irreducible k-points. The sums over the Fermi surface are at 300 K, without spin–orbit coupling. The plasma frequency is Drude's, unscreened. All electrons are taken to have one mean free path λ, which isn't calculated. Correlations that make electrons heavier are left out."], "structure": {"cell": {"a": 5.947, "b": 11.901, "c": 4.2}, "sites": [["La", "4g", 0.2501, 0.3752, 0], ["Pd", "2b", 0, 0, 0.5], ["Pd", "4g", 0.2495, 0.6249, 0], ["Pd", "4h", 0.0002, 0.7492, 0.5], ["Pt", "2d", 0, 0.5, 0.5]], "relaxed_in": "r²SCAN", "starting_structure": "a calculated one from the Alexandria database"}, "values": {"plasma_frequency_eV": 4.26, "rms_fermi_velocity_1e5_m_per_s": 7.46, "resistivity_times_mean_free_path_1e-16_ohm_m2": 21.1, "lowest_plasma_frequency_eV": 4.04, "highest_plasma_frequency_eV": 4.54, "resistivity_times_mean_free_path_along_best_axis_1e-16_ohm_m2": 18.4, "resistivity_times_mean_free_path_along_worst_axis_1e-16_ohm_m2": 23.2}, "ground_state": {"method": "r²SCAN", "program": "dft", "energy_above_hull_meV_per_atom": 15, "magnetic_order": "none"}, "notes_on_the_results": {"notes": ["The plasma frequency is 4.54 eV along a, 4.20 along b and 4.04 along c, with a root mean square of 4.26. On their own k-mesh, these sums have 0.23 states per eV and atom at the Fermi level.", "The resistivity times λ is 18.4 × 10⁻¹⁶ Ω m² along a, 22.4 along b and 23.2 along c, with a harmonic mean of 21.1."]}, "run_times": {"this_property": ["r²SCAN single point with band energies, 5 runs (16 atoms, 160 k-points): from 22 s (bands at 138 k-points) to 1.7 min (bands at 320 k-points) on 16 vCPUs (Intel Xeon), summing to 4.3 min.", "BoltzTraP2, band interpolation and Boltzmann transport, 3 runs (16 atoms, 6 bands): from 5 s (56 irreducible k-points) to 7 s (336 irreducible k-points) on 4 vCPUs (Intel Xeon), summing to 17 s.", "Together these used 70 vCPU-minutes."]}}